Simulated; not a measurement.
{"formula": "MgAl2Se2S2", "space_group": "R-3m", "property": "effective masses", "method": {"name": "r²SCAN+rVV10 without spin–orbit coupling or phonons, as the bare bands' conductivity masses, averaged over each edge's carriers at 300 K", "program": "The DFT code and BoltzTraP2 26.3.1", "known_error": "In our tests against HSE06 with spin–orbit coupling, r²SCAN's mean masses were 8% off for the electrons of 12 semiconductors and 13% off for the holes of nine, which were mostly too light."}, "notes": ["A carrier's mass is the harmonic mean over directions.", "The distance to the next band is the least at one k-point, among the states within 0.1 eV of the edge.", "Spin–orbit coupling splits a degenerate valence top, and can make the holes' density-of-states mass lighter.", "Values are capped at 50 mₑ. A heavier mass is only rough, and the interpolation's noise can make it far too light.", "Coordinates of k are in the reciprocal axes of the conventional cell.", "The remaining notes are on the crystal's structure and ground state.", "The gap in r²SCAN+rVV10 is typically 20 to 30% too narrow, by our tests."], "caution": "Some of these results are doubtful; see the notes after them.", "structure": {"cell": {"a": 3.799, "c": 37.658}, "sites": [["Mg", "3a", 0, 0, 0], ["Al", "6c", 0, 0, 0.2403], ["Se", "6c", 0, 0, 0.1218], ["S", "6c", 0, 0, 0.2977]], "relaxed_in": "r²SCAN+rVV10", "starting_structure": "a calculated one, made by putting other elements into a structure from the Materials Project or the Crystallography Open Database and relaxing it with the learned potential PET-OMat"}, "values": {"electron_mass_mₑ": 0.43, "electron_masses_by_direction_mₑ": {"in the ab plane": 0.33, "along c": 1.1}, "electron_density_of_states_mass_mₑ": 1.3, "effective_density_of_conduction_states_at_300_K_per_cm3": 3.7e+19, "conduction_bottom_at": "zone-boundary point k = (0.5, 0, 0.5)", "distance_to_the_next_conduction_band_eV": 0.05, "hole_mass_mₑ": 2.8, "hole_masses_by_direction_mₑ": {"in the ab plane": 1.9, "along c": "over 50"}, "hole_density_of_states_mass_mₑ": 6.4, "effective_density_of_valence_states_at_300_K_per_cm3": 4.1e+20, "valence_top_at": "Γ", "distance_to_the_next_valence_band_eV": 0.0}, "ground_state": {"method": "r²SCAN+rVV10", "program": "dft", "energy_above_hull_meV_per_atom": 2, "magnetic_order": "none"}, "notes_on_the_results": {"notes": ["Holes, whose edge lies at Γ: 1.89 mₑ in the ab plane and 240 along c, with a harmonic mean of 2.82. Their density-of-states mass, with all bands and valleys, is 6.42 mₑ. Two bands meet at the edge.", "HSE06 puts the conduction bottom at Γ, so the electrons' masses may differ from these."]}, "run_times": {"this_property": ["r²SCAN+rVV10 single point with band energies, 2 runs (7 atoms, 100 k-points): 6 s (bands at 1 k-point) and 7 s (bands at 49 k-points) on 4 vCPUs (AMD EPYC).", "r²SCAN+rVV10 single point with band energies, 5 runs (7 atoms, 100 k-points): from 7 s (bands at 217 k-points) to 9 s (bands at 320 k-points) on 16 vCPUs (AMD EPYC), summing to 41 s.", "BoltzTraP2, band interpolation and Boltzmann transport (7 atoms, 6 bands, 741 irreducible k-points): 31 s on 4 vCPUs (Intel Xeon).", "Together these used 14 vCPU-minutes."]}}